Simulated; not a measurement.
{"formula": "Ba14Rh3Au6", "space_group": "Cm", "property": "Mössbauer parameters", "of": {"nucleus": "197Au"}, "method": {"name": "r²SCAN", "program": "dft", "known_error": "Those of linear gold(I) were 11 to 38% too small, and those of square-planar gold(III) up to 1.9 mm/s off, most of all where the measured one is near zero."}, "notes": ["Spin–orbit coupling is left out, which can move the gradients at and beside Au. In our tests it moved some heavy elements' by next to nothing, and Bi's in Bi₂Se₃ by over half.", "The line was fitted to shifts from −1.47 to +2.45 mm/s, so one outside that range may be further off."], "structure": {"cell": {"a": 19.941, "b": 11.322, "c": 7.864, "beta": 90.47}, "sites": [["Ba", "2a", 0, 0, 0], ["Ba", "2a", 0.056, 0, 0.4906], ["Ba", "2a", 0.2007, 0, 0.9068], ["Ba", "2a", 0.4115, 0, 0.1158], ["Ba", "2a", 0.6475, 0, 0.6467], ["Ba", "2a", 0.8537, 0, 0.4181], ["Ba", "4b", 0.092, 0.3127, 0.1199], ["Ba", "4b", 0.2457, 0.1767, 0.4389], ["Ba", "4b", 0.3103, 0.3233, 0.9497], ["Ba", "4b", 0.463, 0.1921, 0.6483], ["Rh", "2a", 0.168, 0, 0.2607], ["Rh", "2a", 0.5281, 0, 0.8811], ["Rh", "2a", 0.8875, 0, 0.7703], ["Au", "2a", 0.3393, 0, 0.7106], ["Au", "2a", 0.716, 0, 0.2143], ["Au", "4b", 0.1217, 0.2173, 0.7276], ["Au", "4b", 0.4359, 0.2828, 0.2413]], "relaxed_in": "r²SCAN", "starting_structure": "a calculated one from the Alexandria database"}, "values": {"sites": {"Au1": {"isomer_shift_mm_per_s": null, "quadrupole_splitting_mm_per_s": 1.51, "Vzz_1e21_V_per_m2": 13.7, "asymmetry": 0.49, "Vzz_axis": "at 35° to its shortest bond (to Ba)"}, "Au2": {"isomer_shift_mm_per_s": null, "quadrupole_splitting_mm_per_s": 1.57, "Vzz_1e21_V_per_m2": 14.5, "asymmetry": 0.39, "Vzz_axis": "along a"}, "Au3": {"isomer_shift_mm_per_s": null, "quadrupole_splitting_mm_per_s": 1.09, "Vzz_1e21_V_per_m2": 9.43, "asymmetry": 0.75, "Vzz_axis": "at 43° to its shortest bond (to Ba)"}, "Au4": {"isomer_shift_mm_per_s": null, "quadrupole_splitting_mm_per_s": -0.93, "Vzz_1e21_V_per_m2": -8.56, "asymmetry": 0.37, "Vzz_axis": "at 86° to its shortest bond (to Ba)"}}}, "ground_state": {"method": "r²SCAN", "program": "dft", "energy_above_hull_meV_per_atom": 26, "magnetic_order": "none"}, "notes_on_the_results": {"notes": ["The parameters are for atoms at rest. Velocities are for the γ ray of 77.3 keV. The splitting has the sign of eQVzz, for the ground level's tabulated quadrupole moment Q of +547 mb (Stone, IAEA, INDC(NDS)-0833, 2021). A site's number counts its element's sites in the structure's order.", "At Au1 the isomer shift comes out as +7.55 mm/s.", "At Au2 the isomer shift comes out as +7.49 mm/s.", "At Au3 the isomer shift comes out as +7.82 mm/s.", "At Au4 the isomer shift comes out as +7.69 mm/s.", "By Löwdin's projections in the DFT code, Au1's d orbitals hold 9.72 electrons, and dxy + dx²−y² − (dxz + dyz)/2 − dz² is +0.02, with z along the axis of Vzz; Au2's d orbitals hold 9.72 electrons, and dxy + dx²−y² − (dxz + dyz)/2 − dz² is +0.02, with z along the axis of Vzz; Au3's d orbitals hold 9.71 electrons, and dxy + dx²−y² − (dxz + dyz)/2 − dz² is +0.01, with z along the axis of Vzz. These counts move charge from anions to cations, so they compare only between sites with like neighbours, and to about 0.03 electron. A positive imbalance makes Vzz more positive, but uneven p orbitals, which aren't counted, often outweigh it.", "The isomer shift is against a source in Pt, from the density at the nucleus by a straight line that is fitted to the measured shifts of 12 sites. It misses those by nearly a fifth of their range, so the shift isn't given as a value."]}, "run_times": {"this_property": ["r²SCAN single point with electric field gradients (23 atoms, 243 k-points): 70 s on 16 vCPUs (AMD EPYC).", "r²SCAN single point with electric field gradients on a coarser k-mesh as a check (23 atoms, 120 k-points): 88 s on 16 vCPUs (Intel Xeon).", "r²SCAN single point (23 atoms, 120 k-points): 2.6 min on 16 vCPUs (Intel Xeon).", "Together these used 84 vCPU-minutes."]}}